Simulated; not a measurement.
{"formula": "PbUO2(SeO3)2", "space_group": "Pmc2_1", "property": "point defect", "of": {"defect": "interstitial H"}, "method": {"name": "HSE06 supercell at one k-point, with the atoms held where r²SCAN left them after a search in PBEsol, and corrected for its size", "program": "VASP 6.6.1, with our DFT code for the band gap and the permittivities, and pydefect 0.10.1 for the correction"}, "notes": ["Charges from +1 to −1 were calculated, in a supercell of 96 atoms whose images lie 11.8 Å apart. There, at one mean-value k-point, away from Γ, VASP relaxed eleven defect structures with PBEsol, and then, with r²SCAN, the best at each charge that the defect held. A relaxation stops, often at its first step in the second functional, once it is predicted to gain under 4 meV more in the first or 8 meV in the second, and that gain is counted. One that runs out of steps may have up to 50 meV left. The size correction (after Kumagai and Oba) uses a static permittivity of 8.1 to 18.6 by axis.", "Only its likeliest places were calculated, so a lower one may have been missed. Only the nearest neighbours are listed, so longer bonds may be left out.", "In such a compound of Pb, HSE06's gap may be too wide as well as too narrow, and the levels' depths err with it.", "The remaining notes are on the crystal's structure and ground state.", "Where empty 5f levels set the gap, that in r²SCAN can be far narrower than a hybrid functional's, and we haven't tested it against measurement.", "With spin–orbit coupling a gap in r²SCAN is usually too narrow, so it needn't be nearer the real one than the gap without."], "caution": "Some of these results are doubtful; see the notes after them.", "values": {"host_band_gap_eV": 3.55, "stable_charges": [1, 0], "transition_levels": [{"charges": "+1/0", "above_valence_band_eV": 1.76, "below_conduction_band_eV": 1.79}]}, "structure": {"cell": {"a": 11.955, "b": 5.922, "c": 11.464}, "sites": [["Pb", "2a", 0, 0.0082, 0], ["Pb", "2b", 0.5, 0.4377, 0.2003], ["U", "4c", 0.2481, 0.5039, 0.4454], ["Se", "2a", 0, 0.3531, 0.2516], ["Se", "2b", 0.5, 0.1043, 0.9326], ["Se", "4c", 0.2677, 0.1391, 0.669], ["O", "2a", 0, 0.0893, 0.1995], ["O", "2b", 0.5, 0.1993, 0.7948], ["O", "4c", 0.1073, 0.3318, 0.3503], ["O", "4c", 0.1529, 0.3249, 0.0313], ["O", "4c", 0.1652, 0.1975, 0.5692], ["O", "4c", 0.2197, 0.2508, 0.7951], ["O", "4c", 0.3463, 0.3406, 0.3589], ["O", "4c", 0.3518, 0.3509, 0.6135], ["O", "4c", 0.3902, 0.245, 0.9969]], "relaxed_in": "r²SCAN", "starting_structure": "a measured one from the Crystallography Open Database"}, "ground_state": {"method": "r²SCAN", "program": "our DFT code", "energy_above_hull_meV_per_atom": 0, "magnetic_order": "none"}, "notes_on_the_results": {"notes": ["VASP then ran HSE06 on three of the defect's structures and on the perfect cell, with the atoms held. Those are the states that were stable in r²SCAN or might become so, and the hybrid hasn't tested any other charge. The valence-band top is the perfect cell's highest level, moved by r²SCAN's step from its k-point to the true top, and the gap of 3.5 eV is HSE06's by our DFT code. These values leave out spin–orbit coupling, which narrows the ground state's gap by 0.19 eV.", "As the Fermi level rises through the gap, the defect's charge goes from +1 to 0. (+1/0) lies 1.76 eV above the valence-band top and 1.79 eV below the conduction-band bottom. No negative state was found to be stable in the gap.", "Counting from the valence-band top, the study from r²SCAN's energies, in the same gap, has (+1/0) at 1.89 eV.", "At a charge of +1, it has 1 O at 1.01 Å, and 2 O atoms have moved 0.6 to 0.8 Å towards it. At a charge of 0, with one unpaired electron and 91% of the atoms' spin on one U, it has 1 O at 1.00 Å, and 2 O atoms have moved 0.6 to 0.7 Å towards it.", "At a charge of 0, HSE06 leaves a force of 0.9 eV/Å, net of any in the perfect cell, on an atom, so that state might gain up to some tenths of an eV by relaxing.", "Much of the conduction-band bottom lies on U, whose 5f levels r²SCAN misplaces, so the defect's levels are less sure than usual.", "The remaining notes are on the crystal's structure and ground state.", "The ground state's band edges weren't searched for again with spin–orbit coupling, so its gap with that may be too wide."], "on_the_method": {"known_error": "This sort of defect wasn't checked systematically, but donors' levels deeper than 0.1 eV were 0.3 eV from measured ones on average, and anion vacancies' 0.5 eV."}}, "run_times": {"this_property": ["Our DFT code, r²SCAN single point (48 atoms, 12 k-points): 48 s on 4 vCPUs (AMD EPYC).", "Our DFT code, HSE06 single point (48 atoms, 8 k-points): 4.3 min on 32 vCPUs (AMD EPYC).", "Our DFT code, r²SCAN single point with band energies (48 atoms, 45 k-points, bands at 4 k-points): 28 s on 16 vCPUs (AMD EPYC).", "Our DFT code, r²SCAN DFPT Γ-point phonons, permittivity and Born charges with their ground state (48 atoms, 24 k-points, 96-point k-mesh for the field's response in a reduced basis): 5.6 h on 16 vCPUs (AMD EPYC).", "pydefect, finite-size charge corrections, 13 runs: 2 to 3 s each on 4 vCPUs (AMD EPYC), summing to 37 s.", "Its runs, timed or not, include those on the perfect crystal, and the semilocal search for the defect's structures."]}}